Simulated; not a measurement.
{"formula": "CsTlNiBr6", "space_group": "P312", "property": "effective masses", "method": {"name": "r²SCAN+U+rVV10 without spin–orbit coupling or phonons, as the bare bands' conductivity masses, averaged over each edge's carriers at 300 K", "program": "The DFT code and BoltzTraP2 26.3.1"}, "notes": ["A carrier's mass is the harmonic mean over directions.", "The distance to the next band is the least at one k-point, among the states within 0.1 eV of the edge.", "A density-of-states mass is that of one band with both spins which would hold as many carriers.", "Spin–orbit coupling on its heavy atoms can change the masses markedly.", "The moments are held in their order, which a real crystal may have lost at 300 K. Another order, even of nearly the same energy, can halve or double a heavy mass.", "Values are capped at 50 mₑ. A heavier mass is only rough, and the interpolation's noise can make it far too light.", "These masses can depend strongly on the U, and with the same U two codes differed by a quarter in one of our tests. Real carriers in such a crystal may hop as small polarons, which are left out.", "Coordinates of k are in the reciprocal axes of the conventional cell.", "The remaining notes are on the crystal's structure and ground state.", "In our tests on five chlorides and bromides, the gap in r²SCAN with a U was up to 1.5 eV too narrow.", "With spin–orbit coupling a gap in r²SCAN+U+rVV10 is usually too narrow, so it needn't be nearer the real one than the gap without.", "r²SCAN+U+rVV10 can choose the wrong magnetic order, or give one to a crystal that really has none."], "caution": "Some of these results are doubtful; see the notes after them.", "values": {"electron_mass_mₑ": 1.3, "electron_masses_by_direction_mₑ": {"in the ab plane": 1.2, "along c": 1.5}, "electron_density_of_states_mass_mₑ": 0.76, "effective_density_of_conduction_states_at_300_K_per_cm3": 1.7e+19, "conduction_bottom_at": "Γ", "distance_to_the_next_conduction_band_of_its_spin_eV": 0.88, "distance_to_the_conduction_bottom_of_the_other_spin_eV": 0.04, "hole_mass_mₑ": 3.7, "hole_masses_by_direction_mₑ": {"in the ab plane": 2.5, "along c": "over 50"}, "hole_density_of_states_mass_mₑ": 7.3, "effective_density_of_valence_states_at_300_K_per_cm3": 5e+20, "valence_top_at": "near k = (0, 0, 0.26)", "distance_to_the_next_valence_band_of_its_spin_eV": 0.0, "distance_to_the_valence_top_of_the_other_spin_eV": 0.14}, "structure": {"cell": {"a": 6.819, "c": 8.172}, "sites": [["Cs", "1a", 0, 0, 0], ["Tl", "1d", "1/3", "2/3", 0.5], ["Ni", "1f", "2/3", "1/3", 0.5], ["Br", "6l", 0.3727, 0.0218, 0.6861]], "relaxed_in": "r²SCAN+U+rVV10 (U = 2.4 eV on Ni)", "starting_structure": "a calculated one from the Alexandria database"}, "ground_state": {"method": "r²SCAN+U+rVV10", "program": "dft", "energy_above_hull_meV_per_atom": 59, "magnetic_order": "ferromagnetic", "kind_of_order_is_decided_in_this_method": false}, "notes_on_the_results": {"notes": ["Holes, whose edge lies at a point near k = (0, 0, 0.26): 2.50 mₑ in the ab plane and 92 along c, with a harmonic mean of 3.70. Their density-of-states mass, that of one band with both spins which would hold as many carriers as all their valleys do, is 7.30 mₑ. At the edge's own wavevector, the next band of its spin lies 0.03 eV lower. Among the states within 0.1 eV of the edge, that vertical distance falls to zero. The other spin's edge lies about 0.14 eV lower.", "HSE06 puts the valence top near k = (0.14, −0.07, 0.34), so the holes' masses may differ from these.", "The remaining notes are on the crystal's structure and ground state.", "The magnetic order is undecided, since the lowest states are too close to rank with confidence.", "The gap depends on the order: in r²SCAN+U+rVV10 and on the same k-points, another state, with opposed spins and no net moment, has a gap that is 0.05 eV wider."], "on_the_method": {"known_error": "We have no test on magnets or on bands as narrow as its holes', whose masses depend strongly on the functional and the U, and whose real carriers often hop as small polarons."}}, "run_times": {"this_property": ["r²SCAN+U+rVV10 single point with band energies, 6 runs (9 atoms, 180 k-points, spin-polarised): from 12 s (bands at 1 k-point) to 75 s (bands at 320 k-points) on 16 vCPUs (Intel Xeon), summing to 3.7 min.", "BoltzTraP2, band interpolation and Boltzmann transport (9 atoms, 12 bands, 418 irreducible k-points): 10 s on 4 vCPUs (AMD EPYC).", "Together these used 59 vCPU-minutes."]}}